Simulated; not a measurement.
{"formula": "SrSiO3", "space_group": "Pm-3m", "property": "electronic permittivity and Born charges", "method": {"name": "HSE06 perturbation theory, with the ions held, on the structure from r²SCAN", "program": "dft", "known_error": "In our tests of HSE06 on 19 crystals without moments, the electronic permittivity was typically 2% from the measured one, and at worst 35% too low."}, "notes": ["The indices and the reflectance, at normal incidence, hold well below the gap and above the vibrations, and the polarisability is by Clausius and Mossotti's relation.", "Tensors have x along a and y in the plane of a and b, and a Born tensor is that of the atom at its site's listed position, with a row for each direction of the field.", "The structure's stability wasn't tested in HSE06.", "The remaining notes are on the crystal's structure and ground state.", "The gap in r²SCAN is typically 20 to 30% too narrow, by our tests."], "caution": "The crystal's structure or ground state is in some doubt; see the notes after the results.", "values": {"electronic_permittivity": 3.6, "refractive_index": 1.9, "principal_refractive_indices": [1.897, 1.897, 1.897], "birefringence": 0.0, "reflectance_below_the_gap": 0.096, "electronic_polarisability_Å3_per_formula_unit": 5.42, "electronic_permittivity_tensor": [[3.6, 0, 0], [0, 3.6, 0], [0, 0, 3.6]], "born_charges_e": [{"site": "Sr", "mean": 2.6}, {"site": "Si", "mean": 4.27}, {"site": "O", "mean": -2.29, "tensor": [[-3.17, 0, 0], [0, -1.85, 0], [0, 0, -1.85]]}]}, "measured": ["Measured on SrSiO3 (monoclinic): refractive index 1.599 (at 589 nm, smaller of two listed indices).", "Measured on SrSiO3 (monoclinic): refractive index 1.637 (at 589 nm, larger of two listed indices)."], "structure": {"cell": {"a": 3.658}, "sites": [["Sr", "1a", 0, 0, 0], ["Si", "1b", 0.5, 0.5, 0.5], ["O", "3c", 0, 0.5, 0.5]], "relaxed_in": "r²SCAN", "starting_structure": "a guess, made by putting other elements into a known structure and scaling its cell"}, "ground_state": {"method": "r²SCAN", "program": "dft", "energy_above_hull_meV_per_atom": 278, "magnetic_order": "none"}, "notes_on_the_results": {"notes": ["The remaining notes are on the crystal's structure and ground state.", "The crystal's relaxation began in space group Pnma with 20 atoms in the primitive cell, and ended within 0.03 Å of the higher symmetry of space group Pm-3m.", "The crystal lies 278 meV per atom above another structure of this formula, a measured one (COD 2006166) in space group C2/c."]}, "run_times": {"this_property": ["HSE06 single point (5 atoms, 54 k-points): 4 s on 16 vCPUs (Intel Xeon).", "HSE06 DFPT permittivity and Born charges with their ground state (5 atoms, 54 k-points, further k-points of its own for the field's response): 25 s on 16 vCPUs (AMD EPYC).", "Together these used 7.7 vCPU-minutes."]}}